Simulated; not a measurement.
{"formula": "Ba3H2As4O14", "space_group": "C2/c", "property": "band gap", "method": {"name": "HSE06, without phonons or spin–orbit coupling, but for the values that name the coupling", "program": "dft", "known_error": "In our tests on crystals other than halides to which it gave 4 to 6 eV, HSE06 missed 14 measured band gaps by 0.4 eV on average, nearly always too narrow, and 28 edges of absorption by as much, either way."}, "notes": ["Coordinates of k are in the reciprocal axes of the conventional cell."], "values": {"band_gap_eV": 5.65, "gap_type": "direct", "valence_top_at": "Γ", "conduction_bottom_at": "Γ", "least_direct_gap_eV": 5.65, "band_gap_with_spin_orbit_eV": 5.65}, "structure": {"cell": {"a": 12.058, "b": 8.358, "c": 14.387, "beta": 106.61}, "sites": [["Ba", "4e", 0, 0.1131, 0.25], ["Ba", "8f", 0.2292, 0.4926, 0.4499], ["H", "8f", 0.2449, 0.2388, 0.774], ["As", "8f", 0.013, 0.2238, 0.5372], ["As", "8f", 0.1639, 0.4594, 0.6919], ["O", "8f", 0.034, 0.4107, 0.6078], ["O", "8f", 0.0637, 0.0757, 0.6155], ["O", "8f", 0.0936, 0.2396, 0.4605], ["O", "8f", 0.1288, 0.2429, 0.0099], ["O", "8f", 0.1472, 0.371, 0.2465], ["O", "8f", 0.1859, 0.3165, 0.7832], ["O", "8f", 0.2276, 0.051, 0.3565]], "relaxed_in": "r²SCAN", "starting_structure": "a calculated one from the Materials Project"}, "ground_state": {"method": "r²SCAN", "program": "dft", "energy_above_hull_meV_per_atom": 9, "band_gap_eV": 4.45, "magnetic_order": "none"}, "notes_on_the_results": {"notes": ["The valence bands are as high at a point near k = (0.31, 0.06, −0.22), to within 0.01 eV.", "Spin–orbit coupling doesn't change the gap in r²SCAN on this structure, and so is taken not to change HSE06's."]}, "run_times": {"this_property": ["HSE06 single point with band energies (46 atoms, 9 k-points, bands at 6 k-points): 50 s on 16 vCPUs (AMD EPYC).", "r²SCAN+SOC single point with band energies (46 atoms, 16 k-points, with a search for the band edges over many further k-points): 41 s on 16 vCPUs (AMD EPYC).", "Together these used 24 vCPU-minutes.", "Of these, the runs added for a study of the band edges with spin–orbit coupling (methods run: r²SCAN+SOC) used 11 vCPU-minutes.", "A calculation may also rest on runs that weren't added for it."]}}